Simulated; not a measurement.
{"formula": "Ba3Sn2", "space_group": "P4_32_12", "property": "point defect", "of": {"defect": "N on Sn's site"}, "method": {"name": "r²SCAN supercell at one k-point, searched from several starting structures in PBEsol, corrected for its size, and set against HSE06's band edges", "program": "VASP 6.6.1, with our DFT code for the band edges and the permittivity, and pydefect 0.10.1 for the correction"}, "notes": ["Charges from +1 to −1 were calculated, in a supercell of 80 atoms whose images lie 13.4 Å apart. There, at one mean-value k-point, away from Γ, VASP relaxed 13 defect structures with PBEsol, and then, with r²SCAN, the best at each charge that the defect held. A relaxation stops, often at its first step in the second functional, once it is predicted to gain under 4 meV more in the first or 8 meV in the second, and that gain is counted. One that runs out of steps may have up to 50 meV left. The size correction (after Kumagai and Oba) uses a static permittivity of 27 to 28 by axis.", "N₂ is taken as no richer than at 1000 K and 1 bar, and all else is at 0 K.", "Only the nearest neighbours are listed, so longer bonds may be left out."], "values": {"host_band_gap_eV": 0.75, "stable_charges": [1, -1], "transition_levels": [{"charges": "+1/-1", "above_valence_band_eV": 0.49, "below_conduction_band_eV": 0.26}], "formation_energy_with_fermi_level_at_valence_band_top_eV": {"+1": 1.84, "-1": 2.82}, "formation_energy_with_fermi_level_in_mid_gap_eV": 2.21, "growth_for_these_energies": {"favours_the_defect": "most", "chemical_potentials_from_elements_at_0_K_eV": {"N": -1.03, "Sn": -1.11}, "in_equilibrium_with": ["N₂ gas at 1000 K and 1 bar", "solid Ba₂Sn from the Materials Project"]}}, "structure": {"cell": {"a": 6.68, "c": 18.021}, "sites": [["Ba", "4a", 0.1765, 0.1765, 0], ["Ba", "8b", 0.0834, 0.3411, 0.386], ["Sn", "8b", 0.0851, 0.1723, 0.7974]], "relaxed_in": "r²SCAN", "starting_structure": "a calculated one from the Materials Project"}, "ground_state": {"method": "r²SCAN", "program": "our DFT code", "energy_above_hull_meV_per_atom": 0, "magnetic_order": "none"}, "notes_on_the_results": {"notes": ["Aligned by the mean electrostatic potential, HSE06's valence-band top lies 0.14 eV below r²SCAN's, and its conduction-band bottom 0.01 eV below r²SCAN's, whose gap is 0.62 eV with the supercell's settings. These values leave out spin–orbit coupling, which narrows the ground state's gap by 0.03 eV. Unless it is said below, a deep level stays put while those edges move, so its depth changes by that edge's shift.", "The level (+1/−1) takes more than one electron at once (negative U), and there the charge 0 lies 0.24 eV higher by a hydrogen-like estimate.", "At a charge of +1, it has 1 Sn at 2.11 Å and 2 Ba at 2.54 Å, where Sn had 1 Sn at 2.97 Å and 2 Ba at 3.55 Å (of which 1 Ba is now 4.08 Å away), and lies 1.8 Å off the site, and one Sn atom has moved 2.4 Å towards the defect's site. At a charge of −1, it has 5 Ba at 2.57 to 3.05 Å, where Sn had 1 Sn at 2.97 Å and 2 Ba at 3.55 Å (of which 1 Sn is now 4.54 Å away), and lies 1.7 Å off the site, and one Ba atom has moved 1.2 Å towards the defect's site.", "The remaining notes are on the crystal's structure and ground state.", "At its size, the gap in r²SCAN is typically 20 to 40% too narrow, by our tests, and can be under half the real one."], "on_the_method": {"known_error": "Twenty donors' levels were 0.15 eV from measured ones on average, but the seven deeper than 0.1 eV were 0.4 off and the worst 1.4; formation energies were 0.5 eV off for Schottky and Frenkel pairs, nearly all in halides, and a like calculation of neutral oxygen vacancies was 0.8 eV off."}}, "run_times": {"this_property": ["Our DFT code, r²SCAN single point (20 atoms, 16 k-points): 16 s on 4 vCPUs (Intel Xeon 6975P-C).", "Our DFT code, r²SCAN single point (20 atoms, 50 k-points): 36 s on 4 vCPUs (Intel Xeon 6975P-C).", "Our DFT code, HSE06 single point with band energies (20 atoms, 16 k-points, bands at 4 k-points): 4.9 min on 32 vCPUs (AMD EPYC).", "Our DFT code, r²SCAN single point with band energies (20 atoms, 36 k-points, bands at 4 k-points): 48 s on 4 vCPUs (Intel Xeon 6975P-C).", "Our DFT code, r²SCAN DFPT Γ-point phonons, permittivity and Born charges with their ground state (20 atoms, 50 k-points, further k-points of its own for the field's response): 5.9 min on 16 vCPUs (AMD EPYC).", "pydefect, finite-size charge corrections, 11 runs: 2 to 3 s each on 4 vCPUs (Intel Xeon), summing to 24 s.", "Its runs, timed or not, include those on the perfect crystal, and any on an element, but not those behind its hull of competing phases."]}}